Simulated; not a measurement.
{"formula": "Ba2Pt6GeAs", "space_group": "R-3m", "property": "orbital make-up of the electronic states", "method": {"name": "r²SCAN, with Löwdin's projections of the states", "program": "our DFT code", "known_error": "In our tests on 61 crystals, our DFT code and VASP agreed within 0.05 eV on a centre and 1 point on a share nine times in ten, but another choice of orbitals often changes a share by 10 to 60% of itself, and typically moves a centre by 0.1 eV, or by 0.3 for an early metal's d and 0.7 for a metal's p."}, "notes": ["Our DFT code projects the states on free atoms' orbitals, made orthogonal by Löwdin's method, and our own script averages over energy, so counts and shares are approximate.", "A shell's centre is the mean energy of the middle 80% of its filled states, over all its element's atoms, and its marks are the means around their 10% and 90% points. Its count includes its share of the bonds, so a formally empty shell has one too.", "Energies are from the Fermi level, and states are counted down to −12 eV, or −17 for Ba 5p, Ge 4s, Ge 4p, As 4s and As 4p. A shell may have gaps between its marks, so its centre is a mean and needn't be a level. Weight in a distant band can pull a mark far out, and the centre too.", "Densities of states are of both spins, and are converged to about 5%, except beside narrow peaks and in dips. Those at the Fermi level are averaged over about 0.1 eV, so beside a steep edge they take in its tail.", "The rest of the states lies in shells that aren't named, such as most elements' outer s, or in no orbital, as between the atoms. Most metals' empty p shells aren't projected on, so their neighbours' counts and shares take in part of that weight.", "The empty d shell of Ba is projected on for the shares, and not for the counts.", "The d shell of Ba is wide enough to take in part of the neighbours' states, so its weight at the Fermi level can be too high.", "These states are calculated without spin–orbit coupling, which would split Ba 5p and Pt 5d."], "values": {"filled_shells": {"Ba 5p": {"electrons_per_atom": 6.0, "centre_eV": -13.58, "lower_mark_eV": -13.8, "upper_mark_eV": -12.9}, "Pt 5d": {"electrons_per_atom": 9.1, "centre_eV": -3.22, "lower_mark_eV": -5.3, "upper_mark_eV": -1.5}, "Ge 4s": {"electrons_per_atom": 1.4, "centre_eV": -10.06, "lower_mark_eV": -10.7, "upper_mark_eV": -5.2}, "Ge 4p": {"electrons_per_atom": 3.0, "centre_eV": -4.27, "lower_mark_eV": -7.2, "upper_mark_eV": -1.2}, "As 4s": {"electrons_per_atom": 1.5, "centre_eV": -12.93, "lower_mark_eV": -13.9, "upper_mark_eV": -7.6}, "As 4p": {"electrons_per_atom": 3.8, "centre_eV": -5.06, "lower_mark_eV": -7.6, "upper_mark_eV": -1.2}}, "states_at_the_fermi_level_per_eV_per_atom": 0.4, "mean_states_per_eV_per_atom_in_ranges_from_the_fermi_level": {"−1.5 to 0 eV": 0.42, "−0.3 to 0 eV": 0.31, "0 to 0.3 eV": 0.39, "0 to 1.5 eV": 0.41}, "shares_at_the_fermi_level_percent": {"Pt 5d": 45, "Ba 5d": 14, "Ge 4p": 10, "As 4p": 4, "As 4s": 2, "Ge 4s": 2, "the rest": 23}, "states_at_the_fermi_level_per_eV_per_atom_of_its_element": {"Ba 5d": 0.28, "Pt 5d": 0.3, "Ge 4s": 0.076, "Ge 4p": 0.4, "As 4s": 0.095, "As 4p": 0.16}}, "structure": {"cell": {"a": 6.713, "c": 16.71}, "sites": [["Ba", "6c", 0, 0, 0.2893], ["Pt", "18h", 0.1356, 0.8644, 0.1161], ["Ge", "3a", 0, 0, 0], ["As", "3b", 0, 0, 0.5]], "relaxed_in": "r²SCAN", "starting_structure": "a calculated one from the Alexandria database"}, "ground_state": {"method": "r²SCAN", "program": "our DFT code", "energy_above_hull_meV_per_atom": 38, "magnetic_order": "none"}, "notes_on_the_results": {"notes": ["Within 1.5 eV of the Fermi level the density of states, per eV and atom and averaged over about 0.1 eV, is highest (1.13) at the lower end of that range. Within 1.5 eV of the Fermi level it is lowest (0.23) at −0.85 eV."]}, "run_times": {"this_property": ["Our DFT code, r²SCAN single point with density of states, 2 runs (10 atoms, 7×7×7 k-mesh, 12×12×12 k-mesh for the density of states): 25 to 28 s each on 16 vCPUs (AMD EPYC).", "Of these, the runs added for the analysis of the shells (methods run: r²SCAN) used 6.7 vCPU-minutes.", "Of these, the runs added for the analysis of the Fermi level (methods run: r²SCAN) used 7.5 vCPU-minutes.", "A calculation may also rest on runs that weren't added for it."]}}